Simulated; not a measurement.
{"formula": "Ni3Pt2", "space_group": "R-3m", "property": "Bader charges", "method": {"name": "r²SCAN, with Bader's analysis of the density", "program": "our DFT code", "known_error": "In our tests on over 100 crystals, our DFT code's and VASP's mean charges of an element differed by 0.01 e in the median, and by about 0.3 e at most, in perchlorates, where our DFT code's match a calculation with all the electrons."}, "notes": ["Sites are numbered by element in the order of the structure's list, and are given only where an element's atoms differ by 0.05 e or more.", "A range is over the atoms of one site, which the magnetic order or its distortion makes unlike.", "A Bader charge is not an oxidation state: in a salt it's usually smaller, and in an alloy it also counts how the atoms share the space.", "Our own script averages the atoms' charges, and gives any maximum of the density on a bond between two like atoms of a non-metal or metalloid to those atoms.", "Electrons between the atoms, as in an electride, count as an atom's unless the density has a maximum there.", "The values leave out spin–orbit coupling.", "The remaining notes are on the crystal's structure and ground state.", "r²SCAN can give a metal moments that are too large, or that the real one lacks, and can choose the wrong order."], "caution": "The crystal's structure or ground state is in some doubt; see the notes after the results.", "structure": {"cell": {"a": 2.67, "c": 31.325}, "sites": [["Ni", "3a", 0, 0, 0], ["Ni", "6c", 0, 0, 0.1967], ["Pt", "6c", 0, 0, 0.4012]], "relaxed_in": "r²SCAN", "starting_structure": "a calculated one from the Alexandria database"}, "values": {"mean_charges_e": {"Ni": 0.24, "Pt": -0.36}, "charges_of_unlike_sites_e": {"Ni1": 0.38, "Ni2": {"from": 0.13, "to": 0.2}}, "mean_basin_volumes_Å3": {"Ni": 11.0, "Pt": 15.8}}, "ground_state": {"method": "r²SCAN", "program": "our DFT code", "energy_above_hull_meV_per_atom": 64, "magnetic_order": "ferromagnetic"}, "notes_on_the_results": {"notes": ["The remaining notes are on the crystal's structure and ground state.", "Another structure of this formula, one from Alexandria in space group P-1, lies 26 meV per atom below the crystal."]}, "run_times": {"this_property": ["Our DFT code, r²SCAN single point with Bader charges (5 atoms, 1,600 k-points, spin-polarised): 31 s on 16 vCPUs (Intel Xeon)."]}}